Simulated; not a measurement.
{"material": "amorphous Hf₀.₈Ga₀.₂O₁.₉ on 4H-SiC", "family": "amorphous insulators on GaN and silicon carbide", "design": {"channel": "4H-SiC", "host": "Hf", "guest": "Ga", "share": 0.2, "nitrogen": 0}, "what": "band alignment of amorphous Hf₀.₈Ga₀.₂O₁.₉ on 4H-SiC(0001)", "method": "The line-up is the mean of 10 stacks in r²SCAN, and the insulator's edges are the median of 6 vibrating cells in dielectric-dependent PBE0. All were quenched with the learned potential PET-MAD. The channel's edges are HSE06's, with spin–orbit coupling. The code is our DFT code, but for the channel's lattice and spin–orbit shift and the permittivity, which are VASP's. The interfaces are abrupt, with no interlayer. A stack has a gap if r²SCAN gives it over 0.3 eV at its one k-point. The others are averaged in, and the barriers are unsound if they are the majority. The optical permittivity is from r²SCAN in VASP.", "check_against_measurements": {"summary": "Barriers for holes were compared with 18 photoemission values from three groups, mostly of simple oxides on GaN. A change of insulator within one group's values was 0.63 eV off, against 1.03 eV for predicting no change, but among the metal oxides alone it was hardly better than predicting no change. Barriers for electrons failed the same check (1.6 eV off, no better than no change), and oxynitrides, the interface's own dipole and the other properties are unchecked.", "properties": {"barrier for holes": {"bar": "missed, with an error in a change of 0.63 eV, where 0.5 was allowed and predicting no change gives 1.03", "least_change_taken_as_resolved": "0.65 eV"}}, "failed": {"barrier for electrons": "an error in a change of 1.63 eV, against a bar of 0.50 and 1.60 for predicting no change"}}, "known_limit": "Against 12 measured cases on GaN and SiC, ten of this method's conduction edges were within about 0.8 eV, as often high as low. MgO's was about 3 eV too low, and that of an oxide of Al and Ti 1.5 eV too high. So a change in the barrier for electrons between insulators was no better than predicting none.", "caveats": ["By our own rule, a cell is partly crystallised if its cations' strongest Bragg peak is over half a perfect crystal's. Glassy ones have 0.15 to 0.4 of it, and some lie between.", "The hybrid's gaps of these glasses can miss those of real films by about 2 eV either way. Silica's is 9.9 eV against a measured 8.9 (Afanas'ev and Stesmans, 2000), and MgO's barriers on GaN are 2.3 eV for holes and 0.1 for electrons, against a measured 1.2 and 2.8 (Supardan and colleagues, 2019)."], "against_photoemission": "This very pair wasn't compared. In the check's HfO₂ on 4H-SiC, the insulator's conduction edge over the channel's valence edge is 0.23 eV above one group's measured value, and the barrier for holes is 0.57 eV above one group's measured value. This design may miss by another amount.", "percent_of_stacks_with_a_gap": 100.0, "channel_gap_ev": 3.137, "values": {"electron_barrier_ev": 0.536, "hole_barrier_ev": 2.046, "insulator_gap_ev": 5.719, "density_g_cm3": 8.43, "optical_permittivity": 4.051}, "standard_errors_of_sampling": {"electron_barrier_ev": 0.102, "hole_barrier_ev": 0.094, "insulator_gap_ev": 0.1, "density_g_cm3": 0.082, "optical_permittivity": 0.036}, "partly_crystallised_but_counted_with_the_rest": {"stacks": "1 of 10", "cells_of_the_glass": "0 of 6"}, "definitions": "The barrier for holes is the channel's valence edge less the insulator's, and that for electrons is the insulator's conduction edge less the channel's. By our own rule, the glass's valence edge passes over one filled level for every 20 anions, which in oxides usually puts it 0.2 to 0.7 eV under the highest, and with nitrogen can put it further. Its conduction edge passes over up to as many empty levels that are spread over fewer than ten atoms.", "run_times": ["r²SCAN and HSE06 on the channel's crystal in our DFT code (8 atoms): 8 s on 16 vCPUs (Intel Xeon).", "melt, quench and vibrations of the glass with PET-MAD, 6 runs (116 atoms): 2,748 to 3,529 s each on 4 vCPUs (AMD EPYC).", "r²SCAN relaxation of the glass in our DFT code, 6 runs (116 atoms): 183 to 1,103 s each on 16 vCPUs (AMD EPYC).", "levels of the glass in our DFT code, once with HSE06 and twice with dielectric-dependent PBE0, 6 runs (116 atoms): 951 to 1,694 s each on 16 vCPUs (AMD EPYC).", "melt and quench of the insulator on the channel with PET-MAD, 10 runs (267 atoms): 1,238 to 2,472 s each on 16 vCPUs (AMD EPYC).", "r²SCAN relaxation of the stack in our DFT code, 10 runs (363 atoms): 192 to 507 s each on 16 vCPUs (AMD EPYC)."]}